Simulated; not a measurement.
{"formula": "In3GaAs4", "space_group": "P-43m", "property": "point defect", "of": {"defect": "Ga vacancy"}, "method": {"name": "HSE06 supercell at one k-point, with the atoms held where r²SCAN+rVV10 left them after a search in PBEsol, and corrected for its size", "program": "VASP 6.6.1, with our DFT code for the band gap and the permittivities, our DFT code for the step to the valence-band top, and pydefect 0.10.1 for the correction", "known_error": "This sort of defect wasn't checked systematically, but donors' levels deeper than 0.1 eV were 0.3 eV from measured ones on average, and anion vacancies' 0.5 eV. Any check of this hybrid's levels against measurement, here or in the notes, used r²SCAN's step from the supercell's highest filled level to the valence-band top. None was repeated with the hybrid's own step, which is used here. That step is calculated in our DFT code, and is taken to be the same in VASP."}, "notes": ["Charges from +3 to −3 were calculated, in a supercell of 48 atoms whose images lie 10.3 Å apart. There, at one mean-value k-point, away from Γ, VASP relaxed 35 defect structures with PBEsol, and then, with r²SCAN+rVV10, the best at each charge that the defect held. A relaxation stops, often at its first step in the second functional, once it is predicted to gain under 4 meV more in the first or 8 meV in the second, and that gain is counted. One that runs out of steps may have up to 50 meV left. The size correction (after Kumagai and Oba) uses a static permittivity of 14.5, from our DFT code's perturbation theory with r²SCAN. That functional gives this crystal a direct gap of only 0.28 eV, so the permittivity is a rough one, from a coarse k-mesh that avoids the points of high symmetry.", "A shallow level's depth isn't the hybrid's own, since the model takes its mass and permittivity from the study in r²SCAN."], "caution": "Some of these results are doubtful; see the notes after them.", "structure": {"cell": {"a": 5.973}, "sites": [["In", "3c", 0, 0.5, 0.5], ["Ga", "1a", 0, 0, 0], ["As", "4e", 0.2395, 0.2395, 0.2395]], "relaxed_in": "r²SCAN+rVV10", "starting_structure": "an ordered model of a disordered alloy, made by putting other elements into a structure from the Materials Project or the Crystallography Open Database and relaxing it with the learned potential PET-OMat"}, "values": {"host_band_gap_eV": 0.58, "stable_charges": [3, 1, 0], "transition_levels": [{"charges": "+3/+1", "above_valence_band_eV": 0.1, "below_conduction_band_eV": 0.48}, {"charges": "+1/0", "above_valence_band_eV": 0.58, "below_conduction_band_eV": 0.0, "kind": "shallow donor"}]}, "ground_state": {"method": "r²SCAN+rVV10", "program": "our DFT code", "energy_above_hull_meV_per_atom": 15, "magnetic_order": "none"}, "notes_on_the_results": {"notes": ["VASP then ran HSE06 on seven of the defect's structures and on the perfect cell, with the atoms held. Those are the states that were stable in r²SCAN or might become so, and the hybrid hasn't tested any other charge. The valence-band top is the perfect cell's highest level, moved by HSE06's own step from its k-point to the true top, and the gap of 0.6 eV is HSE06's by our DFT code. The step from the perfect cell's highest filled level to the valence-band top is 0.61 eV, by two HSE06 runs in our DFT code on r²SCAN+rVV10's structures: the perfect supercell at its one k-point, and the crystal's own cell on a k-mesh. Having only one k-point shifts that level, usually downwards through the exact exchange, and counting the step from it cancels that error.", "As the Fermi level rises through the gap, the defect's charge goes from +3 to +1, then 0. (+3/+1) lies 0.10 eV above the valence-band top and 0.48 eV below the conduction-band bottom. It takes more than one electron at once (negative U), and there the charge +2 lies 0.33 eV higher. (+1/0) is shallow: no deeper state of its electron was found, and a hydrogen-like model with a calculated band mass of 0.052 free-electron masses binds it by under 0.01 eV. No negative state was found to be stable in the gap (though the crossing (+1/−3) lies only 0.06 eV inside the conduction band).", "At a charge of +1, one As atom nearby moves 2.4 Å, into the empty site, and then has 3 As at 2.50 Å. At a charge of +3, one As atom nearby moves 2.3 Å, into the empty site, and then has 3 As at 2.49 Å.", "At a charge of −1 or above, the vacancy's holes can bond the anions around it in many ways. So further starting structures brought those anions together, or moved one towards the empty site. The most promising new structures, if any, were also relaxed in r²SCAN+rVV10, and count where it finds them clearly lower. A still lower one isn't ruled out. That near the valence-band top, and at so high a charge, (+3/+1) may not lie in the gap at all, given the error of the correction for the cell's size.", "At a charge of +1 and +3 it has in effect become As on Ga's site beside a vacancy of As. No barrier to that change was calculated, so a plain vacancy may persist, with other levels. With so narrow a gap in r²SCAN the bands are far from parabolic, so the band mass is rough, and so is a shallow level's depth. Only the nearest neighbours are listed, so longer bonds may be left out.", "The remaining notes are on the crystal's structure and ground state.", "In r²SCAN+rVV10, a gap as narrow as this crystal's is often half the real one, or less."]}, "run_times": {"this_property": ["Our DFT code, r²SCAN single point, 2 runs (8 atoms): 9 s (54 k-points) and 15 s (256 k-points) on 4 vCPUs (Intel Xeon).", "Our DFT code, r²SCAN single point with band energies, 4 runs (8 atoms): from 9 s (5×5×5 k-mesh, bands at 4 k-points) to 16 s (108 k-points, bands at 51 k-points) on 4 vCPUs, summing to 47 s.", "Our DFT code, HSE06 single point with band energies, 2 runs (8 atoms, 5×5×5 k-mesh): 37 s (bands at 1 k-point) and 44 s (bands at 3 k-points) on 16 vCPUs (AMD EPYC).", "Our DFT code, r²SCAN DFPT permittivity and Born charges with their ground state (8 atoms, 54 k-points): 3.3 min on 4 vCPUs (Intel Xeon).", "Our DFT code, r²SCAN DFPT Γ-point phonons with their ground state (8 atoms, 54 k-points): 17 min on 4 vCPUs (Intel Xeon).", "pydefect, finite-size charge corrections, 46 runs: 2 to 4 s each on 4 vCPUs (Intel Xeon), summing to 1.8 min.", "Our DFT code, HSE06 single point of the perfect supercell for the step to the valence-band top (48 atoms, 1 k-point): 11 s on 16 vCPUs (Intel Xeon).", "Our DFT code, HSE06 single point with band edges for the step to the valence-band top (8 atoms, 125 k-points): 9 s on 16 vCPUs (Intel Xeon).", "Its runs, timed or not, include those on the perfect crystal, and the semilocal search for the defect's structures."]}}